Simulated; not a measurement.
{"formula": "Co8FeS8", "space_group": "Fm-3m", "property": "magnetic moments under pressure", "method": {"name": "r²SCAN, from cells of slightly less and more volume with the shape and atoms relaxed, at 0 K", "program": "dft", "known_error": "In our tests of r²SCAN on three strongly magnetic metals, the net moment's fall with pressure was within 12% of the measured one in two of them, but three times too small in YFe₂, and in 29 crystals whose d ln m/d ln V was 1 or more, another meta-GGA found no magnetic order in half, and typically differed by a factor of two in the rest."}, "caution": "Some of these results are doubtful; see the notes after them.", "structure": {"cell": {"a": 9.692}, "sites": [["Co", "32f", 0.3743, 0.3743, 0.3743], ["Fe", "4a", 0, 0, 0], ["S", "8c", 0.25, 0.25, 0.25], ["S", "24e", 0.2356, 0, 0]], "relaxed_in": "r²SCAN", "starting_structure": "a calculated one from the Materials Project"}, "values": {"log_moment_slope_with_log_volume": 9.97, "hydrostatic_bulk_modulus_GPa": 145}, "ground_state": {"method": "r²SCAN", "program": "dft", "energy_above_hull_meV_per_atom": 76, "magnetic_order": "ferrimagnetic", "kind_of_order_is_decided_in_this_method": false}, "notes_on_the_results": {"notes": ["With 2% less and more volume (steps of 0.02 in ln V), and the shape and atoms relaxed, in the same magnetic order, the pressure changes by +3.07 and −2.74 GPa, which is a bulk modulus of 145 GPa.", "The integral of the spin density's size, which is 0.09 μB per atom, changes by −18.09% when squeezed and by +21.77% when stretched, so d ln m/d ln V is 9.97. The net moment changes by −0.143 and +0.156 μB per formula unit.", "Its elastic constants give a hydrostatic bulk modulus of 128 GPa instead, so the modulus and any slopes are rough.", "The remaining notes are on the crystal's structure and ground state.", "The magnetic order is undecided, since the lowest states are too close to rank with confidence. DFT often gives a metal weak moments that the real one lacks, so this one's may not be real."]}, "run_times": {"this_property": ["r²SCAN relaxation in a fixed cell, 3 runs (17 atoms, 432 k-points, spin-polarised): from 20 s (2 steps) to 27 s (4 steps) on 16 vCPUs (AMD EPYC), summing to 74 s."]}}